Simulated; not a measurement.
{"formula": "HfTiBiAs", "space_group": "P-6m2", "property": "relaxed structure and formation energy", "method": {"name": "r²SCAN", "program": "our DFT code", "known_error": "On compounds other than oxides and halides in our tests, it missed measured formation enthalpies by 0.06 eV per atom and volumes by 1.6% on average. Its competing phases and elements may have used any of our builds. Put on one zero, their energies agreed within 0.13 meV per atom in nine of ten, but about one magnetic run in fifty ended in another state."}, "notes": ["A learned potential took the relaxation's first steps, and DFT finished it. No distortion of lower symmetry was looked for, except any that an order of spins or orbitals brings, so the crystal may be unstable against one.", "The values with spin–orbit coupling rest on a further run, with no atom moved. All the others leave it out. In our tests on six compounds, our DFT code and VASP differed by 0.01 eV per atom on average in the coupling's effect on the formation energy.", "The hull is built from a list of measured and predicted phases of these elements, in the same method. Most of those were relaxed by a learned potential and then loosely by DFT, which in a few left the potential's cell as it was.", "In our tests the cohesive energies of 22 transition metals missed by 0.4 eV per atom on average, and a compound carries its elements' errors in proportion.", "Without spin–orbit coupling, which lowers free atoms of Tl, Pb, Bi and Po, the cohesive energy is too high.", "The states at the Fermi level are averaged over about 0.1 eV.", "A label such as Bi1 counts that element's sites, in the structure's order.", "Our list of phases has no other structure of this formula, so none was compared."], "structure": {"cell": {"a": 3.865, "c": 13.094}, "sites": [["Hf", "2g", 0, 0, 0.3481], ["Ti", "2h", "1/3", "2/3", 0.1435], ["Bi", "1a", 0, 0, 0], ["Bi", "1d", "1/3", "2/3", 0.5], ["As", "2i", "2/3", "1/3", 0.239]], "relaxed_in": "r²SCAN", "before_relaxation": {"source": "a calculated one from the Open Quantum Materials Database", "space_group": "P-6m2", "cell": {"a": 3.868, "c": 13.156}, "sites": [["Hf", "2g", 0, 0, 0.3471], ["Ti", "2h", "1/3", "2/3", 0.1436], ["Bi", "1a", 0, 0, 0], ["Bi", "1d", "1/3", "2/3", 0.5], ["As", "2i", "2/3", "1/3", 0.2378]]}}, "values": {"formation_energy_eV_per_atom": -0.705, "energy_above_hull_meV_per_atom": 42, "cohesive_energy_eV_per_atom": 4.75, "band_gap_eV": 0.0, "states_at_fermi_level_per_eV_per_atom": 0.33, "unenhanced_sommerfeld_coefficient_mJ_per_K2_per_mol_of_atoms": 0.78, "density_g_per_cm3": 10.0, "volume_Å3_per_atom": 21.17, "magnetic_order": "none", "formation_energy_with_spin_orbit_eV_per_atom": -0.693, "band_gap_with_spin_orbit_eV": 0.0, "states_at_fermi_level_with_spin_orbit_per_eV_per_atom": 0.32, "dimensions_of_bonding": 3, "is_polar": false, "nearest_neighbours_Å": {"Ti–As": 2.56, "Hf–As": 2.65, "Ti–Bi": 2.92, "Hf–Bi": 2.99}, "neighbours": {"Hf": "3 As at 2.65 Å, 3 Bi at 2.99 Å and 3 Ti at 3.49 Å", "Ti": "3 As at 2.56 Å, 3 Bi at 2.92 Å and 3 Hf at 3.49 Å", "Bi1": "6 Ti at 2.92 Å [trigonal prism]", "Bi2": "6 Hf at 2.99 Å [trigonal prism]", "As": "3 Ti at 2.56 Å and 3 Hf at 2.65 Å [AsTi₃Hf₃ octahedron, angles 84 to 98°]"}, "shortest_distances_of_other_pairs_Å": {"Ti–Ti": 3.76, "Hf–Hf": 3.86, "Bi–Bi": 3.86}, "lowest_mixture_of_other_formulas": [{"formula": "HfTiAs", "space_group": "Pnma", "share_of_atoms": 0.75, "formation_energy_eV_per_atom": -0.995, "structure_is_from": "OQMD"}, {"formula": "Bi", "share_of_atoms": 0.25}], "energy_above_that_mixture_meV_per_atom": 42}, "notes_on_the_results": {"notes": ["Through its 3 As, Hf shares edges with 3 Ti, and corners with 6 Hf (Hf–As–Hf 94°) and 3 Ti. Through its 3 As, Ti shares edges with 3 Hf, and corners with 3 Hf and 6 Ti (Ti–As–Ti 98°). That count leaves out Bi.", "The formation energy is relative to hcp Hf, ω-Ti (lower in r²SCAN than its usual form), rhombohedral Bi and black As (not its usual form).", "No lower state came from starting with parallel or opposed spins."]}, "run_times": {"relaxation_and_ground_state": ["The learned potential PET-MAD, first guess at the structure, which DFT may not use (8 atoms): 11 s on 4 vCPUs (Intel Xeon).", "Our DFT code, r²SCAN single point, 10 runs: from 7 s (8 atoms, 243 k-points, light settings) to 35 s (16 atoms, 162 k-points, spin-polarised, light settings) on 4 vCPUs (AMD EPYC), summing to 2.2 min.", "Our DFT code, r²SCAN single point, 2 runs (16 atoms, 200 k-points, spin-polarised, light settings): 55 to 66 s each on 16 vCPUs (Intel Xeon).", "Our DFT code, r²SCAN relaxation (8 atoms, 300 k-points, 5 steps): 15 s on 4 vCPUs (AMD EPYC).", "Our DFT code, r²SCAN single point with band energies (8 atoms, 300 k-points, bands at 123 k-points): 26 s on 4 vCPUs (AMD EPYC).", "Our DFT code, r²SCAN single point with density of states (8 atoms, 192 k-points, 1,536-point k-mesh for the density of states): 18 s on 4 vCPUs (AMD EPYC).", "Our DFT code, r²SCAN+SOC single point with density of states (8 atoms, 192 k-points, 1,536-point k-mesh for the density of states): 34 s on 16 vCPUs (AMD EPYC).", "Together these used 55 vCPU-minutes."]}}